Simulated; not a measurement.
{"material": "TiSi₂ on InAlP₂(001)", "family": "semiconductors under one contact", "design": {"semiconductor": "InAlP2", "face": "(001)", "contact": "TiSi2"}, "name": "TiSi₂ on InAlP₂(001)", "semiconductor": "InAlP2", "semiconductor_face": "(001)", "contact": "TiSi2", "contact_structure": "C54", "contact_space_group": "Fddd", "spin": "none, so any magnetic order is left out", "terminating_element": null, "segregated_element": null, "method": "Periodic cells of alternating semiconductor and contact, each with two interfaces and its own orientation of the contact, which takes the strain. The learned potential PET-MAD chose each cell's endings and arrangement. Our DFT code then relaxed all but the semiconductor's middle in r²SCAN (PAW, 480 eV). A barrier joins r²SCAN's Fermi level to the bulk's HSE06 band edges through the electrostatic potential in that middle, with spin–orbit coupling in the valence edge. It and the interface energy are means of the cell's two interfaces. The interface energy is against the bulk semiconductor and the strained contact, whose strain energy is the learned potential's, at the chemical potentials given, which are in the middle of any range that is left free, and against the pure element for any added atoms. That with no reservoir has each cell at the potentials that favour it least, of those that the two crystals allow with the difference between the two mixed elements held as given. A relaxation has settled once its forces are under 0.12 eV/Å and the next step promises under 0.03 eV, or once they are under 0.35 eV/Å and two steps have gained under 0.03 eV.", "check_against_measurements": {"summary": "The calculated electron barriers were compared with 84 published values, for cleanly laid metals and a few silicides on 16 semiconductors, and their difference between two semiconductors under one contact was 0.42 eV off (root mean square), or 0.38 eV without two partly finished cases. Diamond, SiC, GaN and ZnO were then set aside, as their barriers had been 0.6 to 1.2 eV off in separate checks of changing the contact, and on the other eleven it was 0.30 eV off, against 0.58 eV for predicting none, with barriers that were 0.16 eV too low on average, and nearly 0.4 eV on ZnS, ZnTe and CdTe. The difference between two contacts on one III–V crystal was worse than predicting none, and so was that between two nitrides or other such compounds on Si or Ge. On Ge, counting a later comparison, six of the seven contacts that were calculated under 0.35 eV measure 0.49 to 0.60. The ordered alloys, InAs, GaSb, AlSb, AlP, BP, BAs, BeTe, CdSe, the polar faces of CdS, compound contacts on any of these but Si and Ge, hole barriers, interface energies and the effect of changing the face are unchecked.", "properties": {"electron barrier": {"bar": "missed, with an error in a change of 0.42 eV, against a bar of 0.40 and 1.50 for predicting no change, once two partly finished cases are counted", "least_change_taken_as_resolved": "0.45 eV"}}, "failed": {"a barrier's change between two contacts on one III–V crystal": "an error in a change of 0.22 eV, against a bar of 0.40 and 0.17 for predicting no change", "a barrier's change between two nitrides or other such compounds on Si or Ge": "an error in a change of 0.36 eV, against a bar of 0.40 and 0.26 for predicting no change"}}, "notes": ["every interface is clean and at 0 K; the search lets the outer 3 to 4 Å of each crystal mix, which for a reactive metal can take up most or all of the contact, as that may be only 11 Å thick", "the search is short and can miss the lowest arrangement, and the barriers have no image lowering or band bending", "the k-mesh is shifted to leave out the zone's centre, so states at a band's very edge aren't sampled; a negative barrier means that the Fermi level lies in the band, and its size is rough", "VASP supplied the band edges' small steps from the k-mesh to the true extrema, and the spin–orbit shift", "the two mixed elements' chemical potentials differ as the energies of formation of InP and AlP do, or as nearly as the contact allows", "InAlP₂ is an ordered crystal, which stands for the alloy with equal parts"], "caution": "Some of these results are doubtful; see the notes after them.", "electron_barrier_eV": 0.94, "hole_barrier_eV": 1.29, "hse06_band_gap_eV": 2.23, "interface_energy_J_per_m2": 1.25, "interface_energy_with_no_reservoir_J_per_m2": 1.7, "values_are": "means over the cells", "cells_without_a_result": 0, "barrier_standard_error_eV": 0.1, "barrier_standard_error_is": "from these cells' scatter", "chemical_potentials_against_the_elements_eV": {"In": -0.36, "Al": -1.1, "P": -0.36, "Ti": -0.79, "Si": -0.4}, "cells": [{"contact_face": "(001)", "contact_strains_percent": [0.7, -2.5], "area_angstrom2": 96.6, "formula": "Al24In24P54Si78Ti41", "electron_barrier_eV": 0.83, "hole_barrier_eV": 1.4, "interface_energy_J_per_m2": 1.37, "rough_electron_barriers_at_the_semiconductors_upper_and_lower_faces_from_the_field_in_its_middle_eV": [0.71, 0.95], "k_mesh": [4, 2, 1], "largest_force_eV_per_angstrom": 0.099, "relaxation_settled": true, "thickest_mixed_layer_angstrom": 0.0, "contact_atoms": 119, "contact_atoms_over_3.6_angstrom_from_the_semiconductors": 90, "structure_from_the_learned_potential": {"lattice_angstrom": [[-8.024, 0.0, 0.0], [-4.012, -12.035, 0.0], [1.875, -2.895, 41.514]], "species": ["Si", "Si", "Si", "Si", "Si", "Si", "Si", "Ti", "Ti", "Ti", "Si", "Si", "Si", "Ti", "Ti", "Si", "Si", "Si", "Si", "Si", "Si", "Si", "Si", "Ti", "Ti", "Ti", "Ti", "Si", "Si", "Ti", "P", "P", "P", "P", "P", "P", "In", "In", "In", "In", "In", "In", "P", "P", "P", "P", "P", "P", "Al", "Al", "Al", "Al", "Al", "Al", "P", "P", "P", "P", "P", "P", "In", "In", "In", "In", "In", "In", "P", "P", "P", "P", "P", "P", "Al", "Al", "Al", "Al", "Al", "Al", "P", "P", "P", "P", "P", "P", "In", "In", "In", "In", "In", "In", "P", "P", "P", "P", "P", "P", "Al", "Al", "Al", "Al", "Al", "Al", "P", "P", "P", "P", "P", "P", "In", "In", "In", "In", "In", "In", "P", "P", "P", "P", "P", "P", "Al", "Al", "Al", "Al", "Al", "Al", "P", "P", "P", "P", "P", "P", "Si", "Ti", "Ti", "Ti", "Ti", "Ti", "Si", "Ti", "Si", "Si", "Si", "Si", "Si", "Si", "Ti", "Si", "Si", "Ti", "Si", "Si", "Ti", "Ti", "Ti", "Si", "Si", "Si", "Si", "Si", "Si", "Ti", "Ti", "Ti", "Ti", "Ti", "Si", "Si", "Si", "Si", "Si", "Si", "Si", "Si", "Si", "Si", "Ti", "Ti", "Ti", "Ti", "Ti", "Si", "Si", "Si", "Si", "Si", "Si", "Si", "Si", "Si", "Si", "Ti", "Ti", "Ti", "Ti", "Ti", "Si", "Si", "Si", "Si", "Si", "Si", "Si", "Si", "Si", "Si", "Ti", "Ti", "Ti", "Ti", "Ti", "Si", "Si", "Si", "Si", "Si", "Si", "Si", "Si", "Si", "Si"], "cartesian_positions_angstrom": [[-4.721, -6.113, -15.532], [-7.339, -5.99, -15.522], [-7.351, -1.202, -15.498], [-4.723, -10.896, -15.495], [-7.337, -10.813, -15.469], [-4.736, -1.296, -15.472], [-3.332, -8.459, -15.476], [-6.02, -3.661, -15.49], [-2.019, -6.054, -15.487], [-6.053, -8.439, -15.486], [-8.74, -3.644, -15.47], [-3.31, -3.65, -15.453], [-8.761, -8.457, -15.452], [-10.02, -10.888, -15.422], [-2.051, -1.221, -15.423], [-5.423, -9.764, -13.421], [-6.658, -2.33, -13.418], [-10.977, -9.752, -13.412], [-1.102, -2.345, -13.402], [-2.979, -5.032, -13.392], [-9.081, -7.062, -13.388], [-5.372, -4.998, -13.374], [-6.7, -7.131, -13.335], [-8.04, -9.579, -13.298], [-4.083, -7.344, -13.301], [-7.972, -4.752, -13.299], [-4.045, -2.544, -13.289], [-6.852, -12.0, -13.226], [-5.229, -0.118, -13.225], [-0.017, -0.032, -13.225], [-10.134, -8.301, -11.83], [-1.935, -3.789, -11.816], [-6.166, -3.937, -11.497], [-5.799, -8.046, -11.45], [-1.704, -0.116, -11.312], [-10.359, -11.947, -11.309], [-10.01, -6.043, -10.087], [-5.996, -5.986, -9.862], [-5.965, -10.078, -9.867], [-6.073, -1.958, -9.839], [-2.006, -2.069, -9.766], [-10.036, -9.988, -9.769], [-8.047, -6.008, -8.347], [-3.953, -6.004, -8.342], [-7.981, -9.996, -8.311], [-4.051, -2.033, -8.296], [-4.02, -9.98, -8.236], [-8.025, -2.049, -8.224], [-8.012, -7.979, -7.009], [-4.01, 0.008, -7.014], [-4.009, -4.044, -6.996], [-4.002, -7.961, -6.979], [-8.023, -4.063, -6.97], [-0.001, 0.006, -6.979], [-10.012, -8.02, -5.703], [-2.01, -4.016, -5.694], [-6.015, -8.012, -5.701], [-6.009, -4.025, -5.697], [-10.019, -12.037, -5.71], [-6.026, -12.033, -5.708], [-10.03, -10.03, -4.14], [-2.006, -6.018, -4.14], [-6.018, -10.03, -4.14], [-6.018, -6.018, -4.14], [-6.018, -2.006, -4.14], [-2.006, -2.006, -4.14], [-8.024, -10.03, -2.588], [-8.024, -6.018, -2.588], [-4.012, -10.03, -2.588], [-4.012, -6.018, -2.588], [-4.012, -2.006, -2.588], [-8.024, -2.006, -2.588], [-8.024, -8.024, -1.294], [-8.024, -4.012, -1.294], [-4.012, -8.024, -1.294], [-4.012, -4.012, -1.294], [-8.024, -12.035, -1.294], [0.0, 0.0, -1.294], [-10.03, -8.024, 0.0], [-2.006, -4.012, 0.0], [-6.018, -8.024, 0.0], [-6.018, -4.012, 0.0], [-10.03, -12.035, 0.0], [-6.018, -12.035, 0.0], [-10.03, -10.03, 1.552], [-2.006, -6.018, 1.552], [-6.018, -10.03, 1.552], [-6.018, -6.018, 1.552], [-6.018, -2.006, 1.552], [-2.006, -2.006, 1.552], [-8.024, -10.03, 3.104], [-8.024, -6.018, 3.104], [-4.012, -10.03, 3.104], [-4.012, -6.018, 3.104], [-4.012, -2.006, 3.104], [-8.024, -2.006, 3.104], [-8.024, -8.024, 4.398], [-8.024, -4.012, 4.398], [-4.012, -8.024, 4.398], [-4.012, -4.012, 4.398], [-8.024, -12.035, 4.398], [0.0, 0.0, 4.398], [-10.025, -8.045, 5.706], [-2.01, -4.038, 5.697], [-6.021, -8.024, 5.71], [-6.015, -4.012, 5.696], [-10.033, -12.035, 5.714], [-6.015, -12.024, 5.686], [-2.003, -2.005, 7.194], [-6.03, -6.007, 7.244], [-10.021, -6.045, 7.246], [-6.022, -2.014, 7.248], [-6.028, -10.032, 7.248], [-10.044, -10.035, 7.274], [-3.982, -1.996, 8.768], [-8.051, -2.023, 8.768], [-4.018, -6.052, 8.796], [-8.021, -6.005, 8.822], [-8.019, -10.05, 8.838], [-4.042, -10.03, 8.842], [-3.859, -4.014, 10.01], [-8.069, -8.03, 10.084], [-0.026, -0.029, 10.082], [-4.046, -0.035, 10.114], [-4.03, -8.022, 10.128], [-8.08, -3.988, 10.131], [-5.898, -3.904, 11.238], [-6.058, -0.4, 11.37], [-10.054, -7.808, 11.388], [-2.03, -0.325, 11.431], [-2.014, -3.997, 11.532], [-6.096, -7.849, 11.563], [-6.303, -5.71, 12.512], [-4.043, -4.119, 13.086], [-1.112, -2.051, 13.087], [-6.209, -2.259, 13.12], [-9.913, -5.967, 13.148], [-8.202, -11.392, 13.207], [-5.329, -11.183, 13.209], [-4.069, -8.947, 13.217], [-10.8, -11.273, 13.227], [-9.532, -9.09, 13.236], [-7.045, -9.096, 13.255], [-7.947, -4.338, 13.522], [-3.683, -1.764, 13.538], [-4.295, -6.514, 13.581], [-6.116, -5.324, 15.235], [-7.469, -7.696, 15.277], [-0.939, -0.534, 15.32], [-6.182, -10.144, 15.384], [-4.911, -2.946, 15.35], [-7.581, -2.753, 15.36], [-6.175, -0.51, 15.413], [-10.196, -7.761, 15.419], [-2.195, -2.926, 15.421], [-3.342, -5.267, 15.394], [-3.459, -10.135, 15.425], [-8.889, -10.192, 15.43], [-4.921, -7.827, 15.448], [-8.764, -5.515, 15.452], [-3.46, -0.423, 15.495], [-4.193, -1.737, 17.539], [-8.182, -4.118, 17.496], [-4.147, -6.528, 17.513], [-8.157, -8.928, 17.509], [-4.185, -11.364, 17.516], [-6.892, -1.706, 17.54], [-2.874, -4.1, 17.558], [-6.861, -6.513, 17.494], [-10.889, -8.942, 17.535], [-6.876, -11.315, 17.581], [-1.47, -1.723, 17.548], [-5.467, -4.16, 17.477], [-9.472, -6.566, 17.569], [-5.473, -8.97, 17.562], [-9.487, -11.364, 17.542], [-6.166, -2.932, 19.64], [-2.161, -5.331, 19.658], [-6.17, -7.734, 19.65], [-10.187, -10.146, 19.654], [-2.164, -0.52, 19.671], [-3.457, -2.917, 19.676], [-7.468, -5.33, 19.634], [-3.458, -7.735, 19.652], [-7.482, -10.13, 19.667], [-7.477, -0.516, 19.659], [-8.886, -2.933, 19.656], [-4.882, -5.334, 19.647], [-8.876, -7.751, 19.663], [-4.874, -10.158, 19.666], [-4.878, -0.517, 19.664], [-4.165, -4.133, 21.786], [-8.174, -6.532, 21.78], [-4.16, -8.944, 21.772], [-8.173, -11.357, 21.787], [-8.177, -1.725, 21.785], [-6.88, -4.13, 21.771], [-2.863, -6.538, 21.777], [-6.871, -8.937, 21.784], [-10.887, -11.359, 21.772], [-2.868, -1.727, 21.799], [-1.448, -4.129, 21.791], [-5.461, -6.53, 21.77], [-9.472, -8.949, 21.783], [-5.465, -11.351, 21.789], [-5.465, -1.729, 21.777], [-6.168, -5.331, 23.898], [-10.169, -7.739, 23.898], [-6.179, -10.15, 23.904], [-6.169, -0.523, 23.898], [-2.156, -2.929, 23.925], [-3.451, -5.342, 23.904], [-7.464, -7.74, 23.901], [-3.466, -10.168, 23.882], [-3.462, -0.533, 23.927], [-7.468, -2.948, 23.912], [-8.878, -5.323, 23.923], [-4.864, -7.723, 23.884], [-8.886, -10.146, 23.901], [-0.863, -0.515, 23.91], [-4.87, -2.908, 23.913]]}, "structure_relaxed_in_r2scan": {"lattice_angstrom": [[-8.024, 0.0, 0.0], [-4.012, -12.035, 0.0], [1.879, -2.896, 41.552]], "species": ["Si", "Si", "Si", "Si", "Si", "Si", "Si", "Ti", "Ti", "Ti", "Si", "Si", "Si", "Ti", "Ti", "Si", "Si", "Si", "Si", "Si", "Si", "Si", "Si", "Ti", "Ti", "Ti", "Ti", "Si", "Si", "Ti", "P", "P", "P", "P", "P", "P", "In", "In", "In", "In", "In", "In", "P", "P", "P", "P", "P", "P", "Al", "Al", "Al", "Al", "Al", "Al", "P", "P", "P", "P", "P", "P", "In", "In", "In", "In", "In", "In", "P", "P", "P", "P", "P", "P", "Al", "Al", "Al", "Al", "Al", "Al", "P", "P", "P", "P", "P", "P", "In", "In", "In", "In", "In", "In", "P", "P", "P", "P", "P", "P", "Al", "Al", "Al", "Al", "Al", "Al", "P", "P", "P", "P", "P", "P", "In", "In", "In", "In", "In", "In", "P", "P", "P", "P", "P", "P", "Al", "Al", "Al", "Al", "Al", "Al", "P", "P", "P", "P", "P", "P", "Si", "Ti", "Ti", "Ti", "Ti", "Ti", "Si", "Ti", "Si", "Si", "Si", "Si", "Si", "Si", "Ti", "Si", "Si", "Ti", "Si", "Si", "Ti", "Ti", "Ti", "Si", "Si", "Si", "Si", "Si", "Si", "Ti", "Ti", "Ti", "Ti", "Ti", "Si", "Si", "Si", "Si", "Si", "Si", "Si", "Si", "Si", "Si", "Ti", "Ti", "Ti", "Ti", "Ti", "Si", "Si", "Si", "Si", "Si", "Si", "Si", "Si", "Si", "Si", "Ti", "Ti", "Ti", "Ti", "Ti", "Si", "Si", "Si", "Si", "Si", "Si", "Si", "Si", "Si", "Si", "Ti", "Ti", "Ti", "Ti", "Ti", "Si", "Si", "Si", "Si", "Si", "Si", "Si", "Si", "Si", "Si"], "cartesian_positions_angstrom": [[-4.726, -6.11, -15.525], [-7.347, -5.987, -15.516], [-7.356, -1.219, -15.503], [-4.73, -10.881, -15.501], [-7.327, -10.81, -15.487], [-4.756, -1.296, -15.486], [-3.343, -8.486, -15.472], [-6.029, -3.654, -15.482], [-2.024, -6.047, -15.512], [-6.058, -8.442, -15.478], [-8.745, -3.611, -15.466], [-3.304, -3.676, -15.448], [-8.78, -8.423, -15.451], [-10.017, -10.894, -15.455], [-2.063, -1.209, -15.457], [-5.414, -9.764, -13.425], [-6.675, -2.332, -13.421], [-10.948, -9.796, -13.428], [-1.141, -2.295, -13.421], [-2.954, -5.073, -13.379], [-9.12, -7.021, -13.372], [-5.377, -5.0, -13.381], [-6.702, -7.119, -13.353], [-8.06, -9.581, -13.324], [-4.078, -7.352, -13.3], [-7.996, -4.745, -13.284], [-4.053, -2.538, -13.301], [-6.845, -11.963, -13.239], [-5.249, -0.15, -13.245], [-0.022, -0.032, -13.227], [-10.051, -8.44, -11.886], [-2.043, -3.649, -11.876], [-6.179, -3.944, -11.484], [-5.82, -8.066, -11.45], [-1.682, -0.104, -11.315], [-10.39, -11.965, -11.313], [-9.978, -6.044, -10.17], [-5.99, -6.001, -9.844], [-5.984, -10.069, -9.866], [-6.066, -1.978, -9.844], [-2.008, -2.045, -9.757], [-10.037, -10.023, -9.759], [-8.047, -6.013, -8.331], [-3.927, -6.008, -8.349], [-7.988, -10.004, -8.295], [-4.053, -2.031, -8.288], [-4.029, -9.988, -8.233], [-8.021, -2.047, -8.221], [-8.012, -7.977, -7.001], [-4.013, 0.002, -7.006], [-4.005, -4.057, -7.0], [-4.005, -7.959, -6.985], [-8.015, -4.069, -6.969], [-0.003, 0.004, -6.978], [-10.018, -8.021, -5.691], [-2.007, -4.014, -5.684], [-6.014, -8.015, -5.689], [-6.004, -4.019, -5.684], [-10.025, -12.036, -5.695], [-6.027, -12.033, -5.693], [-10.03, -10.03, -4.14], [-2.006, -6.018, -4.14], [-6.018, -10.03, -4.14], [-6.018, -6.018, -4.14], [-6.018, -2.006, -4.14], [-2.006, -2.006, -4.14], [-8.024, -10.03, -2.588], [-8.024, -6.018, -2.588], [-4.012, -10.03, -2.588], [-4.012, -6.018, -2.588], [-4.012, -2.006, -2.588], [-8.024, -2.006, -2.588], [-8.024, -8.024, -1.294], [-8.024, -4.012, -1.294], [-4.012, -8.024, -1.294], [-4.012, -4.012, -1.294], [-8.024, -12.035, -1.294], [0.0, 0.0, -1.294], [-10.03, -8.024, 0.0], [-2.006, -4.012, 0.0], [-6.018, -8.024, 0.0], [-6.018, -4.012, 0.0], [-10.03, -12.035, 0.0], [-6.018, -12.035, 0.0], [-10.03, -10.03, 1.552], [-2.006, -6.018, 1.552], [-6.018, -10.03, 1.552], [-6.018, -6.018, 1.552], [-6.018, -2.006, 1.552], [-2.006, -2.006, 1.552], [-8.024, -10.03, 3.104], [-8.024, -6.018, 3.104], [-4.012, -10.03, 3.104], [-4.012, -6.018, 3.104], [-4.012, -2.006, 3.104], [-8.024, -2.006, 3.104], [-8.024, -8.024, 4.398], [-8.024, -4.012, 4.398], [-4.012, -8.024, 4.398], [-4.012, -4.012, 4.398], [-8.024, -12.035, 4.398], [0.0, 0.0, 4.398], [-10.027, -8.045, 5.703], [-2.009, -4.04, 5.693], [-6.021, -8.02, 5.701], [-6.017, -4.008, 5.692], [-10.032, -12.03, 5.711], [-6.018, -12.024, 5.684], [-2.009, -2.01, 7.196], [-6.023, -6.005, 7.245], [-10.016, -6.048, 7.255], [-6.028, -2.011, 7.252], [-6.035, -10.03, 7.245], [-10.043, -10.032, 7.285], [-3.99, -1.998, 8.766], [-8.059, -2.012, 8.764], [-4.015, -6.05, 8.794], [-8.011, -6.002, 8.815], [-8.017, -10.044, 8.842], [-4.054, -10.021, 8.832], [-3.864, -4.017, 10.017], [-8.052, -8.018, 10.092], [-0.047, -0.016, 10.077], [-4.058, -0.026, 10.108], [-4.03, -8.029, 10.126], [-8.075, -3.98, 10.118], [-5.918, -3.928, 11.242], [-6.088, -0.368, 11.346], [-10.047, -7.836, 11.361], [-2.041, -0.293, 11.441], [-1.988, -4.002, 11.525], [-6.08, -7.822, 11.578], [-6.392, -5.695, 12.561], [-4.054, -4.142, 13.071], [-1.06, -1.97, 13.072], [-6.215, -2.245, 13.086], [-9.914, -6.002, 13.094], [-8.211, -11.398, 13.243], [-5.282, -11.161, 13.209], [-4.057, -8.939, 13.294], [-10.801, -11.225, 13.218], [-9.508, -9.111, 13.235], [-7.028, -9.133, 13.231], [-8.035, -4.242, 13.572], [-3.734, -1.786, 13.573], [-4.304, -6.519, 13.591], [-6.127, -5.333, 15.233], [-7.502, -7.696, 15.223], [-0.915, -0.519, 15.328], [-6.175, -10.139, 15.388], [-4.919, -2.973, 15.349], [-7.521, -2.74, 15.374], [-6.124, -0.524, 15.381], [-10.239, -7.761, 15.398], [-2.16, -2.952, 15.384], [-3.331, -5.264, 15.374], [-3.454, -10.16, 15.434], [-8.867, -10.165, 15.421], [-4.939, -7.81, 15.456], [-8.792, -5.537, 15.44], [-3.443, -0.422, 15.494], [-4.179, -1.741, 17.53], [-8.172, -4.124, 17.494], [-4.145, -6.521, 17.509], [-8.158, -8.916, 17.51], [-4.184, -11.375, 17.519], [-6.864, -1.713, 17.533], [-2.857, -4.105, 17.548], [-6.859, -6.527, 17.486], [-10.874, -8.94, 17.538], [-6.871, -11.312, 17.588], [-1.459, -1.736, 17.54], [-5.465, -4.158, 17.476], [-9.479, -6.566, 17.562], [-5.473, -8.966, 17.562], [-9.501, -11.362, 17.536], [-6.16, -2.935, 19.638], [-2.154, -5.33, 19.673], [-6.175, -7.737, 19.656], [-10.188, -10.149, 19.658], [-2.151, -0.519, 19.675], [-3.461, -2.915, 19.673], [-7.464, -5.334, 19.634], [-3.468, -7.733, 19.661], [-7.489, -10.129, 19.675], [-7.47, -0.515, 19.665], [-8.873, -2.937, 19.657], [-4.864, -5.335, 19.65], [-8.874, -7.757, 19.668], [-4.861, -10.158, 19.669], [-4.858, -0.52, 19.667], [-4.159, -4.135, 21.799], [-8.175, -6.531, 21.788], [-4.162, -8.944, 21.792], [-8.169, -11.356, 21.797], [-8.179, -1.721, 21.796], [-6.87, -4.124, 21.776], [-2.854, -6.546, 21.791], [-6.865, -8.937, 21.796], [-10.876, -11.358, 21.785], [-2.856, -1.722, 21.81], [-1.457, -4.131, 21.808], [-5.468, -6.533, 21.777], [-9.484, -8.954, 21.796], [-5.468, -11.346, 21.798], [-5.471, -1.73, 21.782], [-6.176, -5.327, 23.908], [-10.166, -7.746, 23.92], [-6.183, -10.142, 23.926], [-6.163, -0.527, 23.91], [-2.158, -2.93, 23.936], [-3.469, -5.353, 23.924], [-7.462, -7.732, 23.912], [-3.472, -10.165, 23.912], [-3.46, -0.531, 23.944], [-7.473, -2.936, 23.922], [-8.881, -5.325, 23.941], [-4.856, -7.723, 23.911], [-8.888, -10.157, 23.916], [-0.843, -0.504, 23.926], [-4.861, -2.919, 23.924]]}}, {"contact_face": "(111)", "contact_strains_percent": [5.9, 1.2], "area_angstrom2": 96.6, "formula": "Al24In24P54Si55Ti35", "electron_barrier_eV": 1.18, "hole_barrier_eV": 1.06, "interface_energy_J_per_m2": 0.92, "k_mesh": [4, 2, 1], "largest_force_eV_per_angstrom": 0.1, "relaxation_settled": true, "thickest_mixed_layer_angstrom": 0.6, "contact_atoms": 90, "contact_atoms_over_3.6_angstrom_from_the_semiconductors": 58, "structure_from_the_learned_potential": {"lattice_angstrom": [[8.024, 0.0, 0.0], [0.0, 12.035, 0.0], [0.154, -4.616, 38.023]], "species": ["Si", "Si", "Si", "Si", "Si", "Si", "Si", "Si", "Si", "Si", "Si", "Si", "Ti", "Ti", "Ti", "Ti", "Si", "Ti", "Ti", "Ti", "Ti", "Si", "Si", "P", "P", "Ti", "P", "P", "P", "P", "In", "In", "In", "In", "In", "In", "P", "P", "P", "P", "P", "P", "Al", "Al", "Al", "Al", "Al", "Al", "P", "P", "P", "P", "P", "P", "In", "In", "In", "In", "In", "In", "P", "P", "P", "P", "P", "P", "Al", "Al", "Al", "Al", "Al", "Al", "P", "P", "P", "P", "P", "P", "In", "In", "In", "In", "In", "In", "P", "P", "P", "P", "P", "P", "Al", "Al", "Al", "Al", "Al", "Al", "P", "P", "P", "P", "P", "P", "In", "In", "In", "In", "In", "In", "P", "P", "P", "P", "P", "P", "Al", "Al", "Al", "Al", "Al", "Ti", "P", "Al", "P", "P", "P", "Ti", "P", "P", "Si", "Si", "Ti", "Si", "Ti", "Ti", "Ti", "Si", "Ti", "Ti", "Ti", "Ti", "Si", "Si", "Si", "Si", "Si", "Si", "Si", "Si", "Si", "Si", "Si", "Si", "Si", "Si", "Si", "Si", "Ti", "Ti", "Ti", "Ti", "Ti", "Ti", "Ti", "Ti", "Si", "Si", "Si", "Si", "Si", "Si", "Si", "Si", "Si", "Si", "Si", "Si", "Si", "Si", "Si", "Si", "Ti", "Ti", "Ti", "Ti", "Ti", "Ti", "Ti", "Ti", "Si", "Si", "Si", "Si"], "cartesian_positions_angstrom": [[5.093, 10.062, -15.518], [1.106, 0.999, -15.465], [5.149, 3.995, -15.411], [1.033, 7.01, -15.409], [3.428, 8.17, -15.311], [7.414, 11.14, -15.21], [3.436, 2.156, -15.185], [7.454, 5.068, -15.097], [6.485, 8.267, -14.429], [6.656, 2.15, -14.416], [2.748, 4.996, -14.294], [2.57, 11.084, -14.23], [5.036, 6.155, -13.954], [5.019, 0.074, -13.943], [1.134, 3.045, -13.921], [0.891, 9.092, -13.874], [2.585, 7.218, -13.178], [4.222, 9.259, -13.16], [0.157, 0.181, -13.037], [4.363, 3.155, -12.958], [0.506, 5.769, -12.892], [2.681, 1.024, -12.844], [6.563, 10.246, -12.652], [6.242, 1.581, -12.273], [6.343, 5.046, -12.139], [6.514, 7.704, -12.013], [2.179, 3.918, -11.675], [4.159, 7.392, -11.621], [0.857, 7.974, -11.534], [1.611, 0.038, -11.091], [2.142, 6.018, -10.042], [6.183, 9.468, -9.874], [5.897, 2.819, -9.878], [1.982, 9.859, -9.859], [1.86, 2.202, -9.771], [6.109, 6.133, -9.651], [4.094, 9.961, -8.405], [3.958, 2.035, -8.328], [7.856, 2.112, -8.291], [0.186, 6.008, -8.256], [4.008, 5.959, -8.256], [0.021, 10.038, -8.233], [4.01, 12.01, -7.087], [7.982, 0.054, -7.025], [4.037, 8.008, -7.008], [0.07, 8.018, -6.967], [-0.001, 4.046, -6.946], [3.978, 3.977, -6.95], [5.984, -0.006, -5.718], [6.001, 4.023, -5.677], [6.05, 8.014, -5.708], [2.001, 0.01, -5.746], [1.993, 4.003, -5.656], [2.06, 8.029, -5.673], [6.018, 10.03, -4.14], [6.018, 2.006, -4.14], [6.018, 6.018, -4.14], [2.006, 10.03, -4.14], [2.006, 2.006, -4.14], [2.006, 6.018, -4.14], [0.0, 10.03, -2.588], [0.0, 2.006, -2.588], [0.0, 6.018, -2.588], [4.012, 10.03, -2.588], [4.012, 2.006, -2.588], [4.012, 6.018, -2.588], [0.0, 0.0, -1.294], [0.0, 4.012, -1.294], [0.0, 8.024, -1.294], [4.012, 12.035, -1.294], [4.012, 4.012, -1.294], [4.012, 8.024, -1.294], [6.018, 0.0, 0.0], [6.018, 4.012, 0.0], [6.018, 8.024, 0.0], [2.006, 0.0, 0.0], [2.006, 4.012, 0.0], [2.006, 8.024, 0.0], [6.018, 10.03, 1.552], [6.018, 2.006, 1.552], [6.018, 6.018, 1.552], [2.006, 10.03, 1.552], [2.006, 2.006, 1.552], [2.006, 6.018, 1.552], [0.0, 10.03, 3.104], [0.0, 2.006, 3.104], [0.0, 6.018, 3.104], [4.012, 10.03, 3.104], [4.012, 2.006, 3.104], [4.012, 6.018, 3.104], [0.0, 0.0, 4.398], [0.0, 4.012, 4.398], [0.0, 8.024, 4.398], [4.012, 12.035, 4.398], [4.012, 4.012, 4.398], [4.012, 8.024, 4.398], [6.013, 0.014, 5.658], [6.003, 3.991, 5.721], [6.016, 8.052, 5.697], [2.016, 0.041, 5.655], [2.015, 3.97, 5.756], [2.004, 7.946, 5.713], [2.014, 10.04, 7.107], [6.097, 10.08, 7.226], [5.959, 6.036, 7.21], [5.942, 1.963, 7.273], [2.11, 1.951, 7.347], [1.96, 5.959, 7.341], [4.008, 10.11, 8.625], [8.005, 1.863, 8.701], [0.106, 10.106, 8.728], [7.862, 6.033, 8.914], [4.073, 1.996, 8.966], [3.994, 6.113, 8.968], [7.899, 3.841, 9.912], [4.009, 8.271, 10.02], [4.189, 11.932, 10.069], [8.024, 8.187, 10.084], [0.172, -0.008, 10.175], [5.604, 5.745, 10.942], [1.884, 3.801, 11.042], [2.734, 6.018, 11.116], [6.004, 8.315, 11.267], [6.184, 11.616, 11.41], [1.998, 8.262, 11.421], [3.9, 2.358, 11.533], [6.201, 3.436, 11.54], [2.21, 0.224, 11.535], [0.419, 3.218, 12.94], [4.325, 6.226, 13.02], [6.641, 1.398, 13.018], [4.313, 0.21, 13.038], [2.636, 10.229, 13.042], [2.69, 4.285, 13.233], [6.719, 7.183, 13.245], [0.278, 9.262, 13.409], [5.881, 10.299, 13.705], [5.936, 4.316, 13.925], [1.912, 1.265, 13.931], [1.946, 7.264, 13.959], [0.34, 5.278, 14.268], [0.204, 11.482, 14.245], [4.27, 2.381, 14.271], [4.336, 8.304, 14.277], [3.461, 11.225, 15.226], [7.52, 2.237, 15.252], [3.541, 5.256, 15.356], [7.578, 8.086, 15.422], [5.817, 0.345, 15.396], [1.876, 9.334, 15.503], [1.822, 3.329, 15.548], [5.803, 6.348, 15.561], [1.076, 0.351, 16.388], [5.12, 9.373, 16.396], [1.118, 6.336, 16.454], [5.11, 3.351, 16.427], [7.502, 10.356, 16.656], [3.5, 7.382, 16.722], [7.512, 4.328, 16.714], [3.503, 1.31, 16.661], [2.772, 4.334, 17.724], [6.768, 1.33, 17.64], [2.765, 10.374, 17.66], [6.787, 7.348, 17.726], [1.157, 2.298, 17.992], [5.184, 11.337, 17.95], [1.182, 8.336, 17.998], [5.197, 5.305, 17.99], [0.394, 11.328, 18.873], [4.405, 8.333, 18.912], [0.39, 5.302, 18.909], [4.412, 2.277, 18.879], [2.704, 0.42, 19.144], [6.716, 9.468, 19.152], [2.696, 6.454, 19.169], [6.714, 3.405, 19.154], [1.938, 9.442, 20.087], [5.927, 6.423, 20.076], [1.895, 3.406, 20.095], [5.946, 0.404, 20.066], [0.315, 7.414, 20.376], [4.311, 4.395, 20.338], [0.334, 1.358, 20.419], [4.355, 10.421, 20.395], [3.61, 1.418, 21.329], [7.644, 10.474, 21.324], [3.604, 7.435, 21.36], [7.614, 4.418, 21.334], [2.035, 11.406, 21.621], [6.027, 8.4, 21.622], [1.964, 5.426, 21.634], [6.05, 2.325, 21.634]]}, "structure_relaxed_in_r2scan": {"lattice_angstrom": [[8.024, 0.0, 0.0], [0.0, 12.035, 0.0], [0.101, -4.615, 38.09]], "species": ["Si", "Si", "Si", "Si", "Si", "Si", "Si", "Si", "Si", "Si", "Si", "Si", "Ti", "Ti", "Ti", "Ti", "Si", "Ti", "Ti", "Ti", "Ti", "Si", "Si", "P", "P", "Ti", "P", "P", "P", "P", "In", "In", "In", "In", "In", "In", "P", "P", "P", "P", "P", "P", "Al", "Al", "Al", "Al", "Al", "Al", "P", "P", "P", "P", "P", "P", "In", "In", "In", "In", "In", "In", "P", "P", "P", "P", "P", "P", "Al", "Al", "Al", "Al", "Al", "Al", "P", "P", "P", "P", "P", "P", "In", "In", "In", "In", "In", "In", "P", "P", "P", "P", "P", "P", "Al", "Al", "Al", "Al", "Al", "Al", "P", "P", "P", "P", "P", "P", "In", "In", "In", "In", "In", "In", "P", "P", "P", "P", "P", "P", "Al", "Al", "Al", "Al", "Al", "Ti", "P", "Al", "P", "P", "P", "Ti", "P", "P", "Si", "Si", "Ti", "Si", "Ti", "Ti", "Ti", "Si", "Ti", "Ti", "Ti", "Ti", "Si", "Si", "Si", "Si", "Si", "Si", "Si", "Si", "Si", "Si", "Si", "Si", "Si", "Si", "Si", "Si", "Ti", "Ti", "Ti", "Ti", "Ti", "Ti", "Ti", "Ti", "Si", "Si", "Si", "Si", "Si", "Si", "Si", "Si", "Si", "Si", "Si", "Si", "Si", "Si", "Si", "Si", "Ti", "Ti", "Ti", "Ti", "Ti", "Ti", "Ti", "Ti", "Si", "Si", "Si", "Si"], "cartesian_positions_angstrom": [[5.061, 10.086, -15.499], [1.087, 1.014, -15.466], [5.096, 4.051, -15.416], [1.0, 7.037, -15.404], [3.39, 8.186, -15.301], [7.383, 11.172, -15.206], [3.409, 2.126, -15.183], [7.429, 5.068, -15.069], [6.498, 8.228, -14.425], [6.556, 2.216, -14.464], [2.705, 5.01, -14.265], [2.559, 11.089, -14.203], [4.969, 6.172, -13.942], [4.992, 0.103, -13.96], [1.086, 3.041, -13.883], [0.857, 9.113, -13.868], [2.566, 7.244, -13.187], [4.202, 9.25, -13.12], [0.16, 0.196, -13.027], [4.323, 3.106, -12.974], [0.471, 5.804, -12.864], [2.672, 1.015, -12.814], [6.53, 10.268, -12.734], [6.328, 1.661, -12.319], [6.34, 5.074, -12.158], [6.5, 7.788, -12.006], [2.154, 3.881, -11.68], [4.169, 7.32, -11.633], [0.843, 7.988, -11.536], [1.616, 0.031, -11.07], [2.176, 5.986, -10.085], [6.192, 9.45, -9.824], [5.914, 2.862, -9.877], [2.004, 9.839, -9.872], [1.87, 2.179, -9.732], [6.109, 6.081, -9.652], [4.092, 9.957, -8.403], [3.989, 2.027, -8.34], [7.844, 2.106, -8.292], [0.207, 6.005, -8.289], [3.996, 5.964, -8.252], [0.054, 10.038, -8.238], [4.015, 12.011, -7.082], [7.986, 0.048, -7.017], [4.041, 8.008, -6.999], [0.07, 8.013, -6.977], [-0.001, 4.046, -6.955], [3.981, 3.968, -6.955], [5.987, -0.006, -5.714], [6.003, 4.024, -5.678], [6.056, 8.013, -5.705], [2.005, 0.011, -5.741], [1.992, 4.002, -5.659], [2.056, 8.027, -5.674], [6.018, 10.03, -4.14], [6.018, 2.006, -4.14], [6.018, 6.018, -4.14], [2.006, 10.03, -4.14], [2.006, 2.006, -4.14], [2.006, 6.018, -4.14], [0.0, 10.03, -2.588], [0.0, 2.006, -2.588], [0.0, 6.018, -2.588], [4.012, 10.03, -2.588], [4.012, 2.006, -2.588], [4.012, 6.018, -2.588], [0.0, 0.0, -1.294], [0.0, 4.012, -1.294], [0.0, 8.024, -1.294], [4.012, 12.035, -1.294], [4.012, 4.012, -1.294], [4.012, 8.024, -1.294], [6.018, 0.0, 0.0], [6.018, 4.012, 0.0], [6.018, 8.024, 0.0], [2.006, 0.0, 0.0], [2.006, 4.012, 0.0], [2.006, 8.024, 0.0], [6.018, 10.03, 1.552], [6.018, 2.006, 1.552], [6.018, 6.018, 1.552], [2.006, 10.03, 1.552], [2.006, 2.006, 1.552], [2.006, 6.018, 1.552], [0.0, 10.03, 3.104], [0.0, 2.006, 3.104], [0.0, 6.018, 3.104], [4.012, 10.03, 3.104], [4.012, 2.006, 3.104], [4.012, 6.018, 3.104], [0.0, 0.0, 4.398], [0.0, 4.012, 4.398], [0.0, 8.024, 4.398], [4.012, 12.035, 4.398], [4.012, 4.012, 4.398], [4.012, 8.024, 4.398], [6.021, 0.042, 5.68], [6.032, 4.012, 5.724], [6.042, 8.054, 5.677], [2.017, 0.021, 5.691], [2.024, 3.913, 5.702], [2.004, 7.983, 5.684], [1.963, 10.024, 7.17], [6.053, 10.074, 7.203], [6.113, 6.063, 7.23], [6.057, 2.002, 7.3], [2.18, 1.948, 7.363], [2.071, 5.932, 7.189], [3.993, 9.991, 8.663], [8.109, 1.906, 8.789], [0.009, 10.107, 8.796], [8.152, 6.001, 8.803], [4.169, 1.923, 8.978], [4.077, 6.019, 8.693], [8.212, 3.918, 9.989], [3.966, 8.043, 9.933], [4.136, 11.854, 10.035], [8.022, 8.08, 10.01], [0.134, 0.012, 10.244], [4.778, 5.222, 10.945], [2.399, 3.996, 10.881], [2.32, 6.224, 11.554], [5.956, 7.541, 11.014], [6.047, 11.607, 11.519], [1.962, 8.484, 11.388], [4.138, 2.315, 11.609], [6.395, 3.489, 11.583], [2.246, 0.239, 11.547], [0.253, 3.239, 13.111], [4.196, 6.235, 13.212], [6.576, 1.387, 13.098], [4.226, 0.225, 13.197], [2.572, 10.27, 13.103], [2.576, 4.239, 13.293], [6.598, 7.246, 13.25], [0.132, 9.265, 13.379], [5.832, 10.38, 13.894], [5.85, 4.337, 13.986], [1.855, 1.329, 13.954], [1.845, 7.347, 14.013], [0.242, 5.364, 14.269], [0.168, 11.491, 14.259], [4.21, 2.41, 14.329], [4.24, 8.411, 14.239], [3.379, 11.252, 15.33], [7.449, 2.276, 15.326], [3.434, 5.284, 15.428], [7.469, 8.161, 15.469], [5.766, 0.354, 15.502], [1.772, 9.364, 15.57], [1.726, 3.38, 15.618], [5.723, 6.366, 15.627], [1.018, 0.386, 16.432], [5.047, 9.396, 16.464], [1.013, 6.374, 16.487], [5.035, 3.384, 16.479], [7.418, 10.422, 16.71], [3.408, 7.426, 16.757], [7.423, 4.373, 16.782], [3.416, 1.372, 16.727], [2.695, 4.344, 17.785], [6.688, 1.353, 17.72], [2.687, 10.387, 17.733], [6.71, 7.363, 17.776], [1.064, 2.335, 18.054], [5.078, 11.384, 18.027], [1.09, 8.361, 18.064], [5.079, 5.361, 18.052], [0.318, 11.368, 18.93], [4.324, 8.37, 18.962], [0.312, 5.344, 18.97], [4.336, 2.31, 18.951], [2.628, 0.436, 19.226], [6.641, 9.488, 19.204], [2.618, 6.471, 19.232], [6.637, 3.436, 19.228], [1.871, 9.46, 20.154], [5.878, 6.42, 20.137], [1.845, 3.407, 20.164], [5.888, 0.405, 20.137], [0.233, 7.448, 20.448], [4.23, 4.432, 20.422], [0.251, 1.392, 20.484], [4.268, 10.453, 20.468], [3.52, 1.424, 21.405], [7.554, 10.479, 21.395], [3.531, 7.435, 21.424], [7.544, 4.424, 21.433], [1.929, 11.436, 21.725], [5.938, 8.411, 21.662], [1.893, 5.459, 21.7], [5.93, 2.37, 21.674]]}}, {"contact_face": "(001)", "contact_strains_percent": [1.2, -3.0], "area_angstrom2": 96.6, "formula": "Al24In24P54Si71Ti37", "electron_barrier_eV": 0.73, "hole_barrier_eV": 1.5, "interface_energy_J_per_m2": 1.33, "rough_electron_barriers_at_the_semiconductors_upper_and_lower_faces_from_the_field_in_its_middle_eV": [0.87, 0.59], "k_mesh": [4, 2, 1], "largest_force_eV_per_angstrom": 0.037, "relaxation_settled": true, "thickest_mixed_layer_angstrom": 0.3, "contact_atoms": 108, "contact_atoms_over_3.6_angstrom_from_the_semiconductors": 77, "structure_from_the_learned_potential": {"lattice_angstrom": [[-8.024, 0.0, 0.0], [-4.012, -12.035, 0.0], [0.097, -3.468, 39.953]], "species": ["Si", "Si", "Si", "Si", "Si", "Si", "Si", "Si", "Si", "Si", "Ti", "Ti", "Ti", "Ti", "Ti", "Si", "Si", "Ti", "Si", "Si", "Si", "Si", "Ti", "Si", "Ti", "Si", "Si", "Si", "Ti", "Ti", "P", "P", "Ti", "P", "P", "P", "P", "In", "In", "In", "In", "In", "In", "P", "P", "P", "P", "P", "P", "Al", "Al", "Al", "Al", "Al", "Al", "P", "P", "P", "P", "P", "P", "In", "In", "In", "In", "In", "In", "P", "P", "P", "P", "P", "P", "Al", "Al", "Al", "Al", "Al", "Al", "P", "P", "P", "P", "P", "P", "In", "In", "In", "In", "In", "In", "P", "P", "P", "P", "P", "P", "Al", "Al", "Al", "Al", "Al", "Al", "P", "P", "P", "P", "P", "P", "In", "In", "In", "In", "In", "In", "P", "P", "P", "P", "P", "P", "Al", "Al", "Al", "Al", "Al", "Al", "P", "P", "P", "P", "P", "Ti", "P", "Si", "Ti", "Ti", "Si", "Ti", "Ti", "Si", "Si", "Ti", "Si", "Si", "Si", "Si", "Si", "Si", "Si", "Si", "Si", "Ti", "Ti", "Ti", "Ti", "Si", "Si", "Si", "Si", "Si", "Ti", "Si", "Si", "Si", "Ti", "Ti", "Ti", "Ti", "Ti", "Si", "Si", "Si", "Si", "Si", "Si", "Si", "Si", "Si", "Si", "Si", "Si", "Si", "Si", "Si", "Si", "Si", "Si", "Si", "Si", "Ti", "Ti", "Ti", "Ti", "Ti", "Ti", "Ti", "Ti", "Ti", "Ti", "Si", "Si", "Si", "Si", "Si", "Si", "Si", "Si", "Si", "Si"], "cartesian_positions_angstrom": [[-3.357, -7.271, -15.611], [-4.661, -4.766, -15.611], [-7.392, -9.628, -15.594], [-8.651, -2.408, -15.59], [-8.656, -7.205, -15.583], [-3.377, -2.398, -15.576], [-4.642, -9.637, -15.58], [-7.386, -4.832, -15.578], [-7.365, -0.037, -15.548], [-8.681, -11.998, -15.547], [-5.987, -7.258, -15.556], [-2.033, -4.778, -15.556], [-2.005, 0.001, -15.55], [-6.0, -2.408, -15.515], [-10.043, -9.628, -15.518], [-9.403, -6.084, -13.573], [-6.637, -5.95, -13.568], [-4.009, -6.019, -13.512], [-6.953, -1.321, -13.482], [-9.093, -10.71, -13.476], [-1.367, -1.355, -13.465], [-6.658, -10.676, -13.471], [-3.98, -1.113, -13.37], [-2.779, -3.516, -13.363], [-4.044, -10.924, -13.368], [-5.193, -3.644, -13.356], [-5.243, -8.52, -13.364], [-2.826, -8.393, -13.363], [-7.971, -8.348, -13.352], [-8.073, -3.688, -13.346], [-6.022, 0.006, -11.83], [-1.998, 0.005, -11.601], [-8.025, -6.019, -11.526], [-6.358, -3.824, -11.424], [-9.686, -8.197, -11.429], [-1.795, -4.083, -11.395], [-6.216, -7.942, -11.399], [-1.943, -1.991, -9.908], [-6.068, -10.029, -9.907], [-9.981, -10.159, -9.85], [-6.06, -1.858, -9.85], [-2.17, -6.149, -9.812], [-5.849, -5.869, -9.812], [-3.99, -1.967, -8.358], [-8.022, -6.014, -8.377], [-4.024, -10.059, -8.354], [-8.004, -10.076, -8.261], [-8.033, -1.949, -8.258], [-4.01, -6.012, -8.174], [-8.019, -3.996, -7.034], [-8.021, -8.029, -7.036], [-3.998, -0.02, -6.969], [-4.017, -12.005, -6.967], [-4.019, -8.106, -6.973], [-3.998, -3.917, -6.974], [-10.019, -8.021, -5.72], [-1.987, -4.007, -5.713], [-6.03, -8.028, -5.713], [-6.02, -4.014, -5.72], [-10.024, -12.036, -5.696], [-6.014, -12.035, -5.682], [-10.03, -10.03, -4.14], [-2.006, -6.018, -4.14], [-6.018, -10.03, -4.14], [-6.018, -6.018, -4.14], [-6.018, -2.006, -4.14], [-2.006, -2.006, -4.14], [-8.024, -10.03, -2.588], [-8.024, -6.018, -2.588], [-4.012, -10.03, -2.588], [-4.012, -6.018, -2.588], [-4.012, -2.006, -2.588], [-8.024, -2.006, -2.588], [-8.024, -8.024, -1.294], [-8.024, -4.012, -1.294], [-4.012, -8.024, -1.294], [-4.012, -4.012, -1.294], [-8.024, -12.035, -1.294], [0.0, 0.0, -1.294], [-10.03, -8.024, 0.0], [-2.006, -4.012, 0.0], [-6.018, -8.024, 0.0], [-6.018, -4.012, 0.0], [-10.03, -12.035, 0.0], [-6.018, -12.035, 0.0], [-10.03, -10.03, 1.552], [-2.006, -6.018, 1.552], [-6.018, -10.03, 1.552], [-6.018, -6.018, 1.552], [-6.018, -2.006, 1.552], [-2.006, -2.006, 1.552], [-8.024, -10.03, 3.104], [-8.024, -6.018, 3.104], [-4.012, -10.03, 3.104], [-4.012, -6.018, 3.104], [-4.012, -2.006, 3.104], [-8.024, -2.006, 3.104], [-8.024, -8.024, 4.398], [-8.024, -4.012, 4.398], [-4.012, -8.024, 4.398], [-4.012, -4.012, 4.398], [-8.024, -12.035, 4.398], [0.0, 0.0, 4.398], [-10.028, -8.056, 5.67], [-2.006, -3.979, 5.683], [-6.018, -8.038, 5.704], [-6.019, -4.024, 5.723], [-10.027, -12.09, 5.707], [-6.018, -11.989, 5.701], [-9.979, -6.022, 7.151], [-10.066, -10.066, 7.218], [-2.005, -1.957, 7.226], [-6.057, -6.043, 7.265], [-5.972, -10.01, 7.311], [-6.041, -2.038, 7.314], [-3.943, -6.189, 8.683], [-8.067, -9.948, 8.763], [-8.086, -1.968, 8.828], [-8.082, -5.992, 8.824], [-3.973, -2.002, 8.84], [-3.956, -10.12, 8.882], [-3.887, -4.214, 9.89], [-8.107, -11.888, 10.071], [-8.151, -3.96, 10.1], [-3.85, -8.1, 10.147], [-8.105, -7.992, 10.153], [-0.042, -0.058, 10.272], [-5.959, -3.834, 11.1], [-5.967, -7.976, 11.199], [-2.197, -0.049, 11.465], [-2.099, -4.11, 11.537], [-5.966, -0.174, 11.553], [-3.988, -2.155, 11.634], [-9.981, -8.027, 11.708], [-5.886, -5.892, 11.995], [-9.934, -5.917, 13.554], [-9.933, -10.585, 13.545], [-7.264, -10.686, 13.598], [-5.892, -3.528, 13.657], [-1.926, -1.108, 13.648], [-3.263, -3.522, 13.679], [-7.348, -1.007, 13.682], [-5.918, -8.249, 13.704], [-4.62, -0.949, 13.722], [-8.476, -3.484, 13.737], [-4.514, -10.639, 13.738], [-8.486, -8.27, 13.743], [-7.396, -5.898, 13.757], [-3.348, -8.26, 13.745], [-4.445, -5.894, 13.784], [-8.587, -10.633, 15.79], [-11.274, -10.722, 15.818], [-1.9, -3.462, 15.834], [-5.93, -10.69, 15.832], [-5.941, -1.054, 15.832], [-9.93, -8.275, 15.846], [-3.266, -1.101, 15.82], [-4.578, -3.434, 15.834], [-0.565, -1.014, 15.834], [-7.254, -3.508, 15.855], [-8.612, -5.811, 15.863], [-5.919, -5.877, 15.882], [-3.213, -5.938, 15.874], [-7.256, -8.314, 15.881], [-4.581, -8.244, 15.892], [-7.928, -2.259, 17.969], [-7.932, -11.889, 17.941], [-3.907, -9.491, 17.977], [-7.926, -7.069, 17.978], [-3.916, -4.667, 17.965], [-9.277, -9.542, 17.963], [-5.265, -7.123, 17.999], [-9.291, -4.704, 17.99], [-5.272, -2.309, 17.968], [-5.27, -11.935, 17.967], [-10.58, -11.84, 17.973], [-6.567, -9.444, 17.981], [-2.548, -7.036, 17.996], [-6.572, -4.618, 17.996], [-2.56, -2.206, 17.971], [-6.567, -2.215, 20.113], [-6.575, -11.846, 20.098], [-10.576, -9.434, 20.11], [-6.568, -7.024, 20.115], [-2.565, -4.615, 20.116], [-9.281, -11.946, 20.101], [-5.268, -9.539, 20.115], [-9.277, -7.123, 20.117], [-5.268, -4.716, 20.121], [-1.259, -2.317, 20.112], [-7.926, -9.484, 20.129], [-3.914, -7.073, 20.139], [-7.926, -4.671, 20.14], [-3.917, -2.26, 20.128], [-11.938, -11.898, 20.126], [-5.92, -3.466, 22.244], [-1.909, -1.061, 22.221], [-9.921, -10.689, 22.221], [-5.928, -8.284, 22.223], [-9.931, -5.87, 22.227], [-7.261, -10.737, 22.241], [-3.265, -8.33, 22.243], [-7.259, -5.926, 22.261], [-3.262, -3.505, 22.253], [-7.266, -1.114, 22.257], [-4.581, -1.004, 22.254], [-4.56, -10.644, 22.241], [-8.588, -8.234, 22.247], [-4.573, -5.815, 22.264], [-8.58, -3.42, 22.253]]}, "structure_relaxed_in_r2scan": {"lattice_angstrom": [[-8.024, 0.0, 0.0], [-4.012, -12.035, 0.0], [0.093, -3.447, 40.015]], "species": ["Si", "Si", "Si", "Si", "Si", "Si", "Si", "Si", "Si", "Si", "Ti", "Ti", "Ti", "Ti", "Ti", "Si", "Si", "Ti", "Si", "Si", "Si", "Si", "Ti", "Si", "Ti", "Si", "Si", "Si", "Ti", "Ti", "P", "P", "Ti", "P", "P", "P", "P", "In", "In", "In", "In", "In", "In", "P", "P", "P", "P", "P", "P", "Al", "Al", "Al", "Al", "Al", "Al", "P", "P", "P", "P", "P", "P", "In", "In", "In", "In", "In", "In", "P", "P", "P", "P", "P", "P", "Al", "Al", "Al", "Al", "Al", "Al", "P", "P", "P", "P", "P", "P", "In", "In", "In", "In", "In", "In", "P", "P", "P", "P", "P", "P", "Al", "Al", "Al", "Al", "Al", "Al", "P", "P", "P", "P", "P", "P", "In", "In", "In", "In", "In", "In", "P", "P", "P", "P", "P", "P", "Al", "Al", "Al", "Al", "Al", "Al", "P", "P", "P", "P", "P", "Ti", "P", "Si", "Ti", "Ti", "Si", "Ti", "Ti", "Si", "Si", "Ti", "Si", "Si", "Si", "Si", "Si", "Si", "Si", "Si", "Si", "Ti", "Ti", "Ti", "Ti", "Si", "Si", "Si", "Si", "Si", "Ti", "Si", "Si", "Si", "Ti", "Ti", "Ti", "Ti", "Ti", "Si", "Si", "Si", "Si", "Si", "Si", "Si", "Si", "Si", "Si", "Si", "Si", "Si", "Si", "Si", "Si", "Si", "Si", "Si", "Si", "Ti", "Ti", "Ti", "Ti", "Ti", "Ti", "Ti", "Ti", "Ti", "Ti", "Si", "Si", "Si", "Si", "Si", "Si", "Si", "Si", "Si", "Si"], "cartesian_positions_angstrom": [[-3.339, -7.26, -15.64], [-4.678, -4.779, -15.635], [-7.376, -9.644, -15.593], [-8.671, -2.394, -15.59], [-8.664, -7.2, -15.589], [-3.368, -2.399, -15.584], [-4.657, -9.645, -15.586], [-7.381, -4.836, -15.589], [-7.351, -0.044, -15.534], [-8.697, -11.995, -15.536], [-5.988, -7.255, -15.557], [-2.03, -4.782, -15.552], [-2.008, -0.001, -15.558], [-6.003, -2.414, -15.509], [-10.042, -9.628, -15.517], [-9.409, -6.105, -13.556], [-6.643, -5.936, -13.56], [-4.014, -6.026, -13.576], [-6.954, -1.33, -13.463], [-9.093, -10.704, -13.462], [-1.374, -1.34, -13.482], [-6.65, -10.696, -13.481], [-3.951, -1.103, -13.359], [-2.776, -3.507, -13.38], [-4.073, -10.932, -13.357], [-5.208, -3.692, -13.341], [-5.25, -8.538, -13.389], [-2.814, -8.359, -13.346], [-7.951, -8.339, -13.369], [-8.095, -3.7, -13.368], [-6.02, 0.002, -11.8], [-2.001, 0.004, -11.581], [-8.026, -6.021, -11.504], [-6.398, -3.827, -11.403], [-9.645, -8.212, -11.408], [-1.814, -4.131, -11.391], [-6.194, -7.886, -11.397], [-1.926, -2.016, -9.941], [-6.092, -10.004, -9.945], [-10.006, -10.134, -9.827], [-6.04, -1.898, -9.83], [-2.191, -6.173, -9.812], [-5.842, -5.855, -9.8], [-3.965, -1.968, -8.355], [-8.029, -6.017, -8.383], [-4.058, -10.064, -8.353], [-8.009, -10.078, -8.263], [-8.033, -1.954, -8.261], [-4.011, -6.016, -8.161], [-8.021, -4.007, -7.042], [-8.027, -8.027, -7.042], [-3.995, -0.018, -6.972], [-4.026, -12.014, -6.971], [-4.027, -8.113, -6.972], [-3.996, -3.92, -6.973], [-10.026, -8.021, -5.71], [-1.986, -4.004, -5.702], [-6.038, -8.03, -5.702], [-6.021, -4.014, -5.712], [-10.028, -12.035, -5.692], [-6.017, -12.035, -5.669], [-10.03, -10.03, -4.14], [-2.006, -6.018, -4.14], [-6.018, -10.03, -4.14], [-6.018, -6.018, -4.14], [-6.018, -2.006, -4.14], [-2.006, -2.006, -4.14], [-8.024, -10.03, -2.588], [-8.024, -6.018, -2.588], [-4.012, -10.03, -2.588], [-4.012, -6.018, -2.588], [-4.012, -2.006, -2.588], [-8.024, -2.006, -2.588], [-8.024, -8.024, -1.294], [-8.024, -4.012, -1.294], [-4.012, -8.024, -1.294], [-4.012, -4.012, -1.294], [-8.024, -12.035, -1.294], [0.0, 0.0, -1.294], [-10.03, -8.024, 0.0], [-2.006, -4.012, 0.0], [-6.018, -8.024, 0.0], [-6.018, -4.012, 0.0], [-10.03, -12.035, 0.0], [-6.018, -12.035, 0.0], [-10.03, -10.03, 1.552], [-2.006, -6.018, 1.552], [-6.018, -10.03, 1.552], [-6.018, -6.018, 1.552], [-6.018, -2.006, 1.552], [-2.006, -2.006, 1.552], [-8.024, -10.03, 3.104], [-8.024, -6.018, 3.104], [-4.012, -10.03, 3.104], [-4.012, -6.018, 3.104], [-4.012, -2.006, 3.104], [-8.024, -2.006, 3.104], [-8.024, -8.024, 4.398], [-8.024, -4.012, 4.398], [-4.012, -8.024, 4.398], [-4.012, -4.012, 4.398], [-8.024, -12.035, 4.398], [0.0, 0.0, 4.398], [-10.028, -8.06, 5.669], [-2.006, -3.984, 5.68], [-6.02, -8.048, 5.697], [-6.017, -4.038, 5.707], [-10.027, -12.085, 5.7], [-6.018, -12.002, 5.693], [-9.982, -6.027, 7.157], [-10.063, -10.071, 7.222], [-2.005, -1.966, 7.23], [-6.065, -6.056, 7.26], [-5.974, -10.023, 7.301], [-6.015, -2.052, 7.289], [-3.96, -6.199, 8.666], [-8.059, -9.955, 8.759], [-8.053, -2.006, 8.781], [-8.079, -6.007, 8.818], [-3.976, -2.012, 8.821], [-3.966, -10.125, 8.866], [-3.897, -4.226, 9.875], [-8.062, -11.899, 10.05], [-8.162, -3.97, 10.088], [-3.844, -8.11, 10.13], [-8.123, -8.005, 10.142], [0.006, -0.102, 10.201], [-5.952, -3.832, 11.09], [-5.972, -7.982, 11.168], [-2.118, -0.234, 11.361], [-2.121, -4.176, 11.493], [-5.952, -0.164, 11.534], [-3.939, -2.141, 11.658], [-9.989, -8.085, 11.684], [-5.884, -5.896, 11.971], [-9.93, -5.904, 13.533], [-9.925, -10.549, 13.521], [-7.318, -10.671, 13.728], [-5.898, -3.457, 13.644], [-1.933, -1.054, 13.641], [-3.23, -3.494, 13.657], [-7.341, -0.945, 13.69], [-5.918, -8.248, 13.661], [-4.621, -0.951, 13.714], [-8.496, -3.484, 13.746], [-4.519, -10.588, 13.75], [-8.527, -8.186, 13.803], [-7.347, -5.861, 13.773], [-3.308, -8.214, 13.787], [-4.484, -5.857, 13.797], [-8.613, -10.608, 15.837], [-11.274, -10.7, 15.839], [-1.9, -3.436, 15.842], [-5.929, -10.658, 15.866], [-5.944, -1.036, 15.843], [-9.935, -8.25, 15.879], [-3.263, -1.065, 15.842], [-4.581, -3.414, 15.841], [-0.568, -1.0, 15.859], [-7.263, -3.469, 15.866], [-8.605, -5.802, 15.885], [-5.922, -5.859, 15.908], [-3.225, -5.917, 15.901], [-7.265, -8.288, 15.911], [-4.591, -8.23, 15.914], [-7.928, -2.235, 17.995], [-7.931, -11.87, 17.975], [-3.91, -9.475, 18.005], [-7.925, -7.039, 18.016], [-3.925, -4.638, 17.989], [-9.28, -9.507, 18.014], [-5.264, -7.099, 18.041], [-9.288, -4.675, 18.008], [-5.273, -2.286, 17.994], [-5.271, -11.917, 18.002], [-10.583, -11.833, 17.997], [-6.579, -9.421, 18.021], [-2.562, -7.018, 18.034], [-6.58, -4.588, 18.033], [-2.563, -2.193, 17.993], [-6.572, -2.211, 20.158], [-6.579, -11.836, 20.14], [-10.594, -9.421, 20.151], [-6.578, -7.012, 20.161], [-2.581, -4.598, 20.151], [-9.278, -11.918, 20.137], [-5.263, -9.505, 20.153], [-9.279, -7.103, 20.158], [-5.272, -4.683, 20.164], [-1.255, -2.3, 20.147], [-7.928, -9.466, 20.176], [-3.919, -7.047, 20.186], [-7.938, -4.664, 20.181], [-3.916, -2.239, 20.159], [-11.938, -11.88, 20.159], [-5.927, -3.444, 22.305], [-1.91, -1.044, 22.265], [-9.92, -10.678, 22.256], [-5.932, -8.258, 22.262], [-9.94, -5.85, 22.263], [-7.26, -10.713, 22.287], [-3.261, -8.294, 22.29], [-7.258, -5.899, 22.31], [-3.273, -3.476, 22.299], [-7.262, -1.085, 22.298], [-4.587, -0.996, 22.296], [-4.567, -10.641, 22.281], [-8.596, -8.224, 22.294], [-4.589, -5.809, 22.312], [-8.579, -3.412, 22.302]]}}, {"contact_face": "(010)", "contact_strains_percent": [-0.9, -4.3], "area_angstrom2": 96.6, "formula": "Al24In24P56Si51Ti30", "electron_barrier_eV": 1.04, "hole_barrier_eV": 1.2, "interface_energy_J_per_m2": 1.36, "k_mesh": [4, 2, 1], "largest_force_eV_per_angstrom": 0.038, "relaxation_settled": true, "thickest_mixed_layer_angstrom": 0.3, "contact_atoms": 81, "contact_atoms_over_3.6_angstrom_from_the_semiconductors": 43, "structure_from_the_learned_potential": {"lattice_angstrom": [[-8.024, 0.0, 0.0], [-4.012, -12.035, 0.0], [-1.846, 4.016, 35.679]], "species": ["Ti", "Ti", "Ti", "Ti", "Ti", "Si", "Si", "Si", "Si", "Si", "Si", "Si", "Si", "Si", "Si", "Ti", "Ti", "Ti", "Ti", "Ti", "P", "P", "Si", "Si", "Si", "P", "P", "P", "P", "P", "P", "In", "In", "In", "In", "In", "In", "P", "P", "P", "P", "P", "P", "Al", "Al", "Al", "Al", "Al", "Al", "P", "P", "P", "P", "P", "P", "In", "In", "In", "In", "In", "In", "P", "P", "P", "P", "P", "P", "Al", "Al", "Al", "Al", "Al", "Al", "P", "P", "P", "P", "P", "P", "In", "In", "In", "In", "In", "In", "P", "P", "P", "P", "P", "P", "Al", "Al", "Al", "Al", "Al", "Al", "P", "P", "P", "P", "P", "P", "In", "In", "In", "In", "In", "In", "P", "P", "P", "P", "P", "P", "Al", "Al", "Al", "Al", "Al", "Al", "P", "P", "P", "P", "P", "P", "Ti", "Ti", "Ti", "Ti", "Si", "Si", "Ti", "Si", "Si", "Si", "Si", "Si", "Si", "Ti", "Ti", "Ti", "Ti", "Ti", "Si", "Si", "Si", "Si", "Si", "Si", "Si", "Si", "Si", "Si", "Ti", "Ti", "Ti", "Ti", "Ti", "Si", "Si", "Si", "Si", "Si", "Si", "Si", "Si", "Si", "Si", "Ti", "Ti", "Ti", "Ti", "Ti", "Si", "Si", "Si", "Si", "Si", "Si", "Si", "Si", "Si", "Si"], "cartesian_positions_angstrom": [[-8.027, -9.636, -15.339], [-4.006, -2.402, -15.347], [-8.028, -4.829, -15.255], [-4.002, -7.208, -15.247], [0.003, -0.003, -15.199], [-6.011, -8.42, -14.544], [-6.019, -3.619, -14.552], [-10.015, -10.843, -14.399], [-2.019, -1.197, -14.399], [-10.027, -6.019, -14.364], [-1.994, -3.602, -14.186], [-10.038, -8.439, -14.169], [-6.019, -10.796, -14.06], [-6.014, -1.246, -14.067], [-6.017, -6.019, -14.04], [-4.022, -9.527, -13.17], [-8.01, -2.518, -13.181], [-4.042, -4.628, -13.109], [-7.988, -7.407, -13.104], [-4.012, 0.0, -13.033], [-7.944, -9.744, -12.833], [-4.076, -2.288, -12.838], [-8.007, -4.995, -12.509], [-4.027, -7.038, -12.501], [-0.005, -0.011, -12.47], [-1.922, -3.984, -11.626], [-10.11, -8.046, -11.62], [-6.121, -3.988, -11.562], [-5.912, -8.029, -11.55], [-10.044, -11.985, -11.311], [-1.994, -0.03, -11.305], [-10.02, -6.008, -9.932], [-6.007, -6.004, -9.902], [-6.068, -2.022, -9.845], [-5.963, -9.996, -9.84], [-1.986, -2.062, -9.825], [-10.049, -9.962, -9.818], [-3.999, -5.982, -8.321], [-8.02, -6.04, -8.323], [-4.029, -2.038, -8.317], [-8.003, -9.986, -8.316], [-8.029, -2.041, -8.239], [-4.003, -9.985, -8.234], [-4.009, 0.005, -7.036], [-8.016, -8.013, -6.989], [-4.01, -4.01, -6.987], [-8.022, -4.047, -6.982], [-4.004, -7.975, -6.982], [-8.021, 0.004, -6.985], [-10.02, -8.016, -5.694], [-2.005, -4.019, -5.694], [-6.012, -8.013, -5.694], [-6.014, -4.022, -5.694], [-10.014, -12.036, -5.711], [-6.027, -12.035, -5.711], [-10.03, -10.03, -4.14], [-2.006, -6.018, -4.14], [-6.018, -10.03, -4.14], [-6.018, -6.018, -4.14], [-6.018, -2.006, -4.14], [-2.006, -2.006, -4.14], [-8.024, -10.03, -2.588], [-8.024, -6.018, -2.588], [-4.012, -10.03, -2.588], [-4.012, -6.018, -2.588], [-4.012, -2.006, -2.588], [-8.024, -2.006, -2.588], [-8.024, -8.024, -1.294], [-8.024, -4.012, -1.294], [-4.012, -8.024, -1.294], [-4.012, -4.012, -1.294], [-8.024, -12.035, -1.294], [0.0, 0.0, -1.294], [-10.03, -8.024, 0.0], [-2.006, -4.012, 0.0], [-6.018, -8.024, 0.0], [-6.018, -4.012, 0.0], [-10.03, -12.035, 0.0], [-6.018, -12.035, 0.0], [-10.03, -10.03, 1.552], [-2.006, -6.018, 1.552], [-6.018, -10.03, 1.552], [-6.018, -6.018, 1.552], [-6.018, -2.006, 1.552], [-2.006, -2.006, 1.552], [-8.024, -10.03, 3.104], [-8.024, -6.018, 3.104], [-4.012, -10.03, 3.104], [-4.012, -6.018, 3.104], [-4.012, -2.006, 3.104], [-8.024, -2.006, 3.104], [-8.024, -8.024, 4.398], [-8.024, -4.012, 4.398], [-4.012, -8.024, 4.398], [-4.012, -4.012, 4.398], [-8.024, -12.035, 4.398], [0.0, 0.0, 4.398], [-10.026, -7.946, 5.662], [-1.986, -4.033, 5.71], [-6.026, -8.041, 5.741], [-6.028, -4.038, 5.709], [-10.034, -12.068, 5.652], [-6.016, -12.03, 5.703], [-10.109, -10.002, 7.078], [-5.991, -2.013, 7.243], [-1.926, -2.01, 7.245], [-6.071, -10.059, 7.317], [-6.046, -6.024, 7.309], [-10.0, -6.009, 7.326], [-3.955, -2.104, 8.742], [-8.235, -10.098, 8.735], [-3.95, -10.056, 8.771], [-4.014, -5.998, 8.856], [-7.962, -2.028, 8.847], [-8.015, -6.056, 9.004], [-4.044, -0.11, 10.003], [-4.106, -8.055, 10.054], [-7.863, -0.003, 10.158], [-8.166, -8.184, 10.148], [-4.012, -3.994, 10.273], [-7.858, -3.975, 10.314], [-6.055, -11.183, 10.808], [-1.934, -3.372, 11.442], [-6.158, -8.969, 11.366], [-5.856, -0.824, 11.489], [-10.252, -8.112, 11.558], [-4.682, -5.618, 12.108], [-9.86, -10.519, 12.161], [-5.866, -3.243, 12.215], [-1.81, -0.96, 12.233], [-2.048, -5.685, 12.246], [-7.872, -4.499, 12.874], [-3.867, -2.042, 12.9], [-4.477, -7.94, 12.94], [-3.856, -11.616, 13.035], [-7.833, -9.284, 13.063], [-7.807, -2.014, 13.455], [-7.775, -11.671, 13.46], [-7.85, -6.812, 13.506], [-3.881, -4.295, 13.707], [-1.805, -3.217, 14.156], [-9.843, -8.046, 14.145], [-5.824, -0.793, 14.196], [-5.802, -10.418, 14.242], [-5.893, -5.587, 14.312], [-9.917, -10.42, 14.843], [-9.842, -5.619, 14.917], [-1.828, -0.815, 14.956], [-5.885, -3.177, 14.973], [-5.884, -8.023, 15.056], [-7.884, -9.24, 15.59], [-3.808, -6.819, 15.385], [-7.875, -4.395, 15.59], [-3.839, -2.018, 15.576], [-11.867, -11.634, 15.587], [-7.856, -11.638, 16.234], [-3.848, -9.214, 16.232], [-7.856, -6.813, 16.256], [-3.858, -4.431, 16.287], [-7.861, -2.003, 16.268], [-5.855, -10.436, 17.054], [-9.872, -8.012, 17.009], [-5.853, -5.622, 17.067], [-1.851, -3.207, 17.039], [-5.847, -0.8, 17.03], [-5.847, -8.031, 17.598], [-9.866, -5.622, 17.563], [-5.864, -3.204, 17.609], [-1.838, -0.81, 17.594], [-9.869, -10.423, 17.554], [-3.85, -6.82, 18.389], [-7.866, -4.414, 18.374], [-3.849, -2.005, 18.406], [-11.87, -11.632, 18.366], [-7.861, -9.227, 18.403], [-3.864, -9.224, 19.071], [-7.847, -6.822, 19.079], [-3.859, -4.412, 19.011], [-7.861, -2.006, 19.091], [-7.857, -11.636, 18.99], [-5.864, -10.429, 19.712], [-9.869, -8.019, 19.678], [-5.848, -5.616, 19.729], [-1.854, -3.209, 19.701], [-5.844, -0.799, 19.698]]}, "structure_relaxed_in_r2scan": {"lattice_angstrom": [[-8.024, 0.0, 0.0], [-4.012, -12.035, 0.0], [-1.843, 4.004, 35.704]], "species": ["Ti", "Ti", "Ti", "Ti", "Ti", "Si", "Si", "Si", "Si", "Si", "Si", "Si", "Si", "Si", "Si", "Ti", "Ti", "Ti", "Ti", "Ti", "P", "P", "Si", "Si", "Si", "P", "P", "P", "P", "P", "P", "In", "In", "In", "In", "In", "In", "P", "P", "P", "P", "P", "P", "Al", "Al", "Al", "Al", "Al", "Al", "P", "P", "P", "P", "P", "P", "In", "In", "In", "In", "In", "In", "P", "P", "P", "P", "P", "P", "Al", "Al", "Al", "Al", "Al", "Al", "P", "P", "P", "P", "P", "P", "In", "In", "In", "In", "In", "In", "P", "P", "P", "P", "P", "P", "Al", "Al", "Al", "Al", "Al", "Al", "P", "P", "P", "P", "P", "P", "In", "In", "In", "In", "In", "In", "P", "P", "P", "P", "P", "P", "Al", "Al", "Al", "Al", "Al", "Al", "P", "P", "P", "P", "P", "P", "Ti", "Ti", "Ti", "Ti", "Si", "Si", "Ti", "Si", "Si", "Si", "Si", "Si", "Si", "Ti", "Ti", "Ti", "Ti", "Ti", "Si", "Si", "Si", "Si", "Si", "Si", "Si", "Si", "Si", "Si", "Ti", "Ti", "Ti", "Ti", "Ti", "Si", "Si", "Si", "Si", "Si", "Si", "Si", "Si", "Si", "Si", "Ti", "Ti", "Ti", "Ti", "Ti", "Si", "Si", "Si", "Si", "Si", "Si", "Si", "Si", "Si", "Si"], "cartesian_positions_angstrom": [[-8.025, -9.641, -15.32], [-3.996, -2.431, -15.32], [-8.03, -4.833, -15.242], [-3.994, -7.24, -15.223], [0.009, -0.022, -15.186], [-6.008, -8.429, -14.598], [-6.017, -3.64, -14.633], [-10.015, -10.849, -14.426], [-2.002, -1.215, -14.42], [-10.02, -6.039, -14.362], [-1.986, -3.615, -14.154], [-10.027, -8.468, -14.132], [-6.018, -10.781, -14.01], [-6.001, -1.293, -14.014], [-6.014, -6.031, -13.991], [-4.023, -9.538, -13.186], [-7.992, -2.542, -13.21], [-4.039, -4.658, -13.156], [-7.983, -7.408, -13.129], [-4.006, -0.011, -13.017], [-7.928, -9.742, -12.779], [-4.107, -2.319, -12.782], [-8.035, -5.02, -12.48], [-3.984, -7.037, -12.472], [-0.018, -0.043, -12.464], [-1.934, -4.027, -11.592], [-10.081, -7.979, -11.556], [-6.115, -3.975, -11.617], [-5.901, -8.061, -11.598], [-10.034, -11.962, -11.31], [-2.02, -0.049, -11.288], [-10.033, -6.003, -9.844], [-6.02, -6.013, -9.942], [-6.061, -2.022, -9.875], [-5.973, -10.003, -9.853], [-1.965, -2.084, -9.833], [-10.073, -9.942, -9.83], [-4.041, -5.994, -8.309], [-7.998, -6.028, -8.31], [-4.024, -2.047, -8.33], [-8.017, -9.983, -8.324], [-8.012, -2.043, -8.258], [-4.018, -9.989, -8.248], [-4.012, 0.001, -7.05], [-8.018, -8.018, -6.989], [-4.021, -4.008, -6.988], [-8.014, -4.039, -6.979], [-4.02, -7.988, -6.978], [-8.023, -0.0, -6.995], [-10.028, -8.015, -5.692], [-2.007, -4.017, -5.694], [-6.021, -8.017, -5.681], [-6.016, -4.016, -5.679], [-10.017, -12.036, -5.71], [-6.03, -12.035, -5.711], [-10.03, -10.03, -4.14], [-2.006, -6.018, -4.14], [-6.018, -10.03, -4.14], [-6.018, -6.018, -4.14], [-6.018, -2.006, -4.14], [-2.006, -2.006, -4.14], [-8.024, -10.03, -2.588], [-8.024, -6.018, -2.588], [-4.012, -10.03, -2.588], [-4.012, -6.018, -2.588], [-4.012, -2.006, -2.588], [-8.024, -2.006, -2.588], [-8.024, -8.024, -1.294], [-8.024, -4.012, -1.294], [-4.012, -8.024, -1.294], [-4.012, -4.012, -1.294], [-8.024, -12.035, -1.294], [0.0, 0.0, -1.294], [-10.03, -8.024, 0.0], [-2.006, -4.012, 0.0], [-6.018, -8.024, 0.0], [-6.018, -4.012, 0.0], [-10.03, -12.035, 0.0], [-6.018, -12.035, 0.0], [-10.03, -10.03, 1.552], [-2.006, -6.018, 1.552], [-6.018, -10.03, 1.552], [-6.018, -6.018, 1.552], [-6.018, -2.006, 1.552], [-2.006, -2.006, 1.552], [-8.024, -10.03, 3.104], [-8.024, -6.018, 3.104], [-4.012, -10.03, 3.104], [-4.012, -6.018, 3.104], [-4.012, -2.006, 3.104], [-8.024, -2.006, 3.104], [-8.024, -8.024, 4.398], [-8.024, -4.012, 4.398], [-4.012, -8.024, 4.398], [-4.012, -4.012, 4.398], [-8.024, -12.035, 4.398], [0.0, 0.0, 4.398], [-10.029, -7.921, 5.676], [-1.991, -4.039, 5.709], [-6.024, -8.01, 5.728], [-6.026, -4.026, 5.71], [-10.036, -12.04, 5.656], [-6.017, -12.012, 5.686], [-10.118, -9.973, 7.084], [-5.999, -1.991, 7.225], [-1.948, -2.0, 7.198], [-6.079, -10.034, 7.272], [-6.04, -6.01, 7.314], [-9.991, -5.99, 7.362], [-3.956, -2.035, 8.701], [-8.214, -10.063, 8.707], [-3.988, -9.98, 8.752], [-4.021, -5.928, 8.876], [-7.996, -1.991, 8.769], [-7.997, -6.029, 9.014], [-4.097, -0.066, 9.973], [-4.083, -7.977, 10.074], [-7.882, 0.025, 10.053], [-8.163, -8.175, 10.14], [-4.11, -3.866, 10.287], [-7.771, -3.894, 10.293], [-6.07, -11.215, 10.866], [-1.925, -3.411, 11.396], [-6.165, -9.0, 11.398], [-5.926, -0.804, 11.457], [-10.225, -8.139, 11.562], [-4.678, -5.654, 12.135], [-9.874, -10.513, 12.212], [-5.875, -3.246, 12.295], [-1.758, -1.023, 12.236], [-2.056, -5.702, 12.272], [-7.85, -4.55, 12.855], [-3.851, -2.074, 12.873], [-4.44, -7.928, 13.007], [-3.842, -11.642, 13.126], [-7.81, -9.316, 13.073], [-7.811, -2.048, 13.576], [-7.752, -11.694, 13.508], [-7.832, -6.844, 13.554], [-3.892, -4.305, 13.737], [-1.807, -3.262, 14.146], [-9.831, -8.063, 14.146], [-5.81, -0.819, 14.164], [-5.787, -10.439, 14.252], [-5.867, -5.623, 14.334], [-9.91, -10.45, 14.854], [-9.834, -5.662, 14.916], [-1.83, -0.85, 14.942], [-5.88, -3.211, 14.989], [-5.883, -8.05, 15.069], [-7.879, -9.27, 15.632], [-3.794, -6.858, 15.49], [-7.866, -4.43, 15.666], [-3.839, -2.043, 15.636], [-11.871, -11.666, 15.65], [-7.84, -11.664, 16.274], [-3.833, -9.248, 16.256], [-7.846, -6.842, 16.286], [-3.849, -4.458, 16.315], [-7.851, -2.038, 16.334], [-5.842, -10.456, 17.063], [-9.858, -8.042, 17.042], [-5.847, -5.644, 17.1], [-1.846, -3.235, 17.059], [-5.835, -0.82, 17.044], [-5.84, -8.049, 17.631], [-9.858, -5.646, 17.633], [-5.848, -3.232, 17.664], [-1.837, -0.821, 17.656], [-9.848, -10.448, 17.616], [-3.84, -6.854, 18.406], [-7.852, -4.434, 18.392], [-3.838, -2.034, 18.423], [-11.857, -11.659, 18.366], [-7.844, -9.242, 18.438], [-3.846, -9.256, 19.091], [-7.853, -6.838, 19.097], [-3.846, -4.448, 19.042], [-7.853, -2.027, 19.116], [-7.848, -11.658, 19.015], [-5.845, -10.45, 19.744], [-9.862, -8.047, 19.743], [-5.841, -5.65, 19.766], [-1.844, -3.23, 19.728], [-5.836, -0.84, 19.73]]}}], "notes_on_the_results": {"notes": ["in cells 1, 2, 3 and 4 the two interfaces together are rich in the semiconductor's anions, as the search could choose among a face's endings and add atoms; a real contact with fewer to draw on could have another barrier", "the search could add or remove atoms at the chemical potentials given, as if from a reservoir, and the interface energy includes what that gained; had the two crystals been their only source, with pure elements left over or the alloy's proportions shifted, the same cells would give 1.70 J/m², or less if those elements reacted in turn", "along (001) this ordered alloy is a stack of pure planes, and the search tried only three of each face's four endings, so which parent compound's layer meets the contact, and a surplus of up to a plane, may come from that limit or from only a slight preference"]}, "run_times": ["structure search with the learned potential PET-MAD, 8 runs (135 to 221 atoms): 762 to 1,692 s each on 16 vCPUs (AMD EPYC).", "r²SCAN relaxation in our DFT code, 4 runs (185 to 221 atoms): 297 to 1,103 s each on 16 vCPUs (Intel Xeon).", "r²SCAN single point in our DFT code (221 atoms): 1,327 s on 16 vCPUs (AMD EPYC).", "r²SCAN single point in our DFT code, 3 runs (185 to 210 atoms): 145 to 204 s each on 16 vCPUs (AMD EPYC)."]}